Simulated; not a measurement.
{"formula": "RbTl2MoBr8", "space_group": "P2/m", "property": "altermagnetism and spin splitting", "method": {"name": "r²SCAN+U+rVV10 (U = 2.7 eV on Mo)", "program": "dft", "known_error": "Its classing of a given order agreed with a second analysis for all 137 antiferromagnets in our tests, so it is as sure as the calculated order and structure."}, "notes": ["These values belong to the calculated collinear order, which may well not be the real one, and another order would have others.", "In the calculated order, spins are parallel out to 7.62 Å, and opposed in all of the Mo–Mo pairs at 9.26 Å and in 2/3 at 11.24 Å. The real crystal's pattern can be another.", "The values leave out spin–orbit coupling.", "The remaining notes are on the crystal's structure and ground state.", "r²SCAN+U+rVV10 can choose the wrong magnetic order, or give one to a crystal that really has none."], "caution": "The crystal's structure or ground state is in some doubt; see the notes after the results.", "values": {"is_altermagnet": false, "largest_spin_moment_within_a_sphere_μB": 2.15}, "structure": {"cell": {"a": 6.363, "b": 9.264, "c": 7.188, "beta": 111.86}, "sites": [["Rb", "1a", 0, 0, 0], ["Tl", "2k", 0, 0.2481, 0.5], ["Mo", "1b", 0, 0.5, 0], ["Br", "2m", 0.2966, 0, 0.6901], ["Br", "2n", 0.2437, 0.5, 0.7814], ["Br", "4o", 0.2584, 0.3032, 0.2341]], "relaxed_in": "r²SCAN+U+rVV10 (U = 2.7 eV on Mo)", "starting_structure": "a calculated one from the Alexandria database"}, "ground_state": {"method": "r²SCAN+U+rVV10", "program": "dft", "energy_above_hull_meV_per_atom": 72, "magnetic_order": "antiferromagnetic", "kind_of_order_is_decided_in_this_method": false}, "notes_on_the_results": {"notes": ["It isn't an altermagnet, since a translation takes one spin's atoms to the other's, which makes the two spins' bands the same at every k-point. None of the orders that were searched is one.", "The remaining notes are on the crystal's structure and ground state.", "The gap in r²SCAN+U+rVV10 may be too narrow, but a U on Mo or W can also open a gap in a crystal that is really a metal."]}}